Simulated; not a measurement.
{"title": "Selective deposition: binding and first reactions of PhSH [benzenethiol] on bare Cu(111)", "notation": "A star marks what is bound to the surface.", "series": [{"series": "Selective deposition: PhSH [benzenethiol] on each surface", "what_changes": "the surface"}, {"series": "Selective deposition: each inhibitor on bare Cu(111)", "what_changes": "the inhibitor"}], "method": {"slab": "The slab was cut from the bulk crystal, with 4 atomic layers. The lowest 2 are held at the bulk's places. For this record DFT relaxed all but the 32 held atoms of the slab's 64 (Cu₆₄), in a periodic cell of 10.07 by 10.07 Å at 120° (0.88 nm²) that is 27.5 Å high.", "dft": "Plane-wave PAW DFT, with a cutoff of 510 eV (around which the plane waves fade out), a 4×4 mesh of k-points shifted from Γ by 0.5 and 0.5 of a step, Gaussian smearing of 0.2 eV and a dipole correction. Each gas is one molecule in a box, at the same cutoff. Structures were converged on r²SCAN+rVV10's own forces, to 0.03 eV/Å unless a doubt says otherwise, by our optimiser, in which a learned potential only chooses the next point. Each energy is then a single point with a search for lower electronic states, magnetic ones included. The values in optB88-vdW, rev-vdW-DF2 and RPBE are such single points on r²SCAN+rVV10's structures, and not those methods' own minima or saddles. RPBE has no dispersion term, so can put a state that dispersion binds, as it does a large adsorbed molecule, far too high.", "search_for_poses": "Poses of the whole molecule were proposed by the learned potential PET-MAD-S 1.6.0 and another learned potential, from 240 starts and by brief heating. DFT relaxed 6 of the lowest. The bound state is the lowest that stayed whole, of those and of the reactions' own starts, and a lower one may exist.", "search_for_reactions": "The sorts of reaction were chosen by rule, from the molecule's groups and the face's sites. Each was searched with the potential PET-MAD (PET-MAD-S 1.6, learned from r²SCAN without spin), with D3(BJ) added, from many docked starts at a few sites of each kind and from the lowest poses, by climbing from half-made bonds and by driving them. DFT followed the likeliest paths of the likeliest sorts, going by their tops and by how firmly their products are held. A product is its own path's, and a lower one may lie at another site. A saddle has a negative curvature in DFT, and was followed down on both sides. No barrier was searched for between the gas, the bound state and a path's own start. A lower path, or another reaction altogether, may exist.", "warnings": "The optimiser's points go through the program's interface for dynamics, which can warn of a trajectory's energy whenever the search jumps to an unrelated structure. A real change of electronic state at a given structure shows against its single point, and is then listed as a doubt.", "states": "All of these are r²SCAN+rVV10's, unless a key names another method. An atom's number is its place in the cell, and a bonded neighbour is any atom within about 1.3 times the sum of the covalent radii, which at a saddle can be a mere contact. Energies count from the surface before the step, with any arriving gas far away. An imaginary wavenumber is from DFT's curvature along a direction that the optimiser's model gave, so its size is a lower limit. Where a molecule has no bound empty level, its LUMO is a state of its box. A d band's centre is taken from 10 eV below the Fermi level to 5 eV above. The dipole is the whole cell's, and is positive where its positive end is on top. Lists of vibrations hold the other atoms still, and so can give a smaller imaginary one. Positions are those of the molecule and the atoms that hold it, with the vacuum along +z."}, "known_errors": ["This method's transition states missed our check against measurements: r²SCAN+rVV10 put 18 of 19, mostly of small molecules on silicon and metals, lower against the gas than experiments do, and was off by 0.38 eV on average (76% of their mean size, or 3.7 decades in a rate at 250 °C), and rev-vdW-DF2 by 0.30 eV (59%). A second check judged r²SCAN+rVV10's mean errors by pass marks that we fixed beforehand. Its measurements are mostly of small molecules, and its desorptions mostly of weakly bound ones, near 200 K. The 55 free-energy barriers to desorption from metals were 22% off, mostly too high, which passes, but is no better than guessing one value for all (rev-vdW-DF2 was 30% off, mostly too low, and misses). Without Au and Ag r²SCAN+rVV10's error is 32%, which would miss. The 31 on bare oxides and graphite were 18% off, which passes (rev-vdW-DF2 was 29% off, and misses). The 20 prefactors of desorption were 1.5 decades off, mostly too high, which only just passes, but is no better than guessing one value for all. The 16 free-energy barriers to a first reaction on metals were 26% off, mostly too low, which misses (rev-vdW-DF2 was 26% off, mostly too low, and misses). The 14 free-energy barriers to a layer's decomposition on metals were 51% off, mostly too high, which misses, and is no better than guessing one value for all (rev-vdW-DF2 was 50% off, and misses). The worst was four times too high, in a perfect layer that left its fragments no free site, and 3 more layers gave no value. The 10 chances that a precursor reacts at a collision were 4.2 decades off, too high in 8, which misses, and is no better than guessing one value for all (rev-vdW-DF2 was 4.0 decades off, too high in 8, and misses). About half of those references are our estimates from the dose that saturates a face, whereas the calculation is for its best site. The 12 chances that H₂ or CH₄ reacts at a collision with a metal were 1.6 decades off, too high in 12, which passes (rev-vdW-DF2 was 1.0 decades off, too high in 10, and passes). The 43 full layers' densities were 27% off, which misses. On metals the outcome was right for 42 of 43 molecules that react on heating, and 18 of 27 that leave whole, which misses. Another 5 of its slowest cases hadn't ended. No rate was checked for a precursor of Mo, Ru or Hf, on a native oxide, or for any precursor on a layer.", "In r²SCAN+rVV10, 39 bound states moved by 0.02 eV on average (1% of the binding), and by 0.2 eV at most. The tops of 34 fastest reactions moved by 0.11 eV (11% of the barrier): four were lower by 0.1 to 0.5 eV, and three were higher, the worst by 0.8 and 1.2 eV. Once a slower reaction's top fell by 0.5 eV, which made it the fastest. Both searches share their potentials and their rules for sites, so they can miss the same path.", "Outside the rates, energies are electronic ones, extrapolated to no smearing, with no zero-point, thermal or entropy terms and no spin–orbit coupling. They hold for this slab and coverage, and the slab's size wasn't varied for this case.", "The face is one ideal slab, without steps, defects or impurities other than any that its description names, and it carries one such molecule in each cell.", "These are calculated steps on ideal slabs, and no forecast of whether or where a film grows, even where the methods agree. A rule that we built on such steps called 22 of 50 published cases of selective deposition rightly (44%), where always saying “no selectivity” gets 25."], "binding": {"value": {"quantity": "adsorption energy, which is negative where it binds. With its sign turned it's the barrier to desorption, if none lies in the way of adsorption", "eV": {"r²SCAN+rVV10": -1.17, "optB88-vdW": -0.97, "rev-vdW-DF2": -0.87, "RPBE": 0.48}, "agreement": "The slab's 3 methods with dispersion agree on the sign, and span 0.30 eV, or 26% of r²SCAN+rVV10's value. RPBE, without dispersion, has the opposite sign to r²SCAN+rVV10."}, "relaxed_poses_above_the_lowest_in_r²SCAN+rVV10_eV": "0.00, 0.00, 0.01, 0.01, 0.01, 0.02. These are the relaxations' own energies, before any search for a lower magnetic state.", "held_by": "1 bond between its S and the face's Cu", "shortest_distances_Å": {"its S to the face's Cu": 2.39}, "states": {"the surface alone": {"bonded_neighbours_Å": {"Cu52": "9 Cu at 2.50 to 2.52", "Cu64": "9 Cu at 2.50 to 2.52"}, "bader_charges_e": {"Cu52": -0.03, "Cu64": -0.03}, "work_function_eV": 4.93, "d_band_centres_from_the_fermi_level_eV": {"Cu52": -2.64, "Cu64": -2.64}, "dipole_e_Å": 0.0}, "the free molecule": {"bonded_neighbours_Å": {"S65": "H72 1.34, C66 1.76", "C67": "H73 1.08, C68 1.39, C66 1.40"}, "bader_charges_e": {"S65": 0.1, "C67": 0.01}, "homo_lumo_gap_eV": {"r²SCAN+rVV10": 4.36}}, "the bound molecule": {"bonded_neighbours_Å": {"Cu52": "9 Cu at 2.48 to 2.57", "Cu64": "S65 2.39, 9 Cu at 2.53 to 2.57", "S65": "H72 1.35, C66 1.77, Cu64 2.39", "C67": "H73 1.08, C68 1.39, C66 1.40"}, "bader_charges_e": {"Cu52": 0.01, "Cu64": 0.08, "S65": 0.09, "C67": -0.01, "sum over the atoms from the gas": 0.06}, "work_function_eV": 3.91, "dipole_e_Å": 0.5}}, "vibrations": {"method": "r²SCAN+rVV10, harmonic, with imaginary wavenumbers written as negative", "moving_atoms": "C6H6S", "zero_point_energy_less_the_reactants_eV": 0.02, "wavenumbers_per_cm": [3181, 3169, 3165, 3156, 3153, 2618, 1600, 1595, 1497, 1464, 1360, 1336, 1200, 1181, 1101, 1095, 1039, 1012, 994, 964, 900, 890, 831, 740, 704, 696, 622, 463, 416, 408, 388, 272, 203, 125, 81, 53, 44, 41, 21]}, "positions_Å": "Cu52 1.27 3.64 12.12; Cu64 -1.29 3.65 12.25; S65 -1.29 3.72 14.64; C66 0.24 2.90 15.00; C67 1.45 3.59 15.08; C68 2.64 2.87 15.25; C69 2.61 1.48 15.33; C70 1.40 0.80 15.25; C71 0.21 1.51 15.09; H72 -0.85 4.98 14.85; H73 1.48 4.67 15.00; H74 3.58 3.40 15.30; H75 3.54 0.93 15.43; H76 1.37 -0.28 15.30; H77 -0.73 0.98 15.03"}, "reactions": [{"sort": "scission of its S–H bond", "equation": "PhSH → SPh* + H*, by S–H scission", "reacting_bonds": {"where_the_path's_search_began": "over one Cu atom", "bonds_to_break": ["S65–H72"], "pairs_that_the_search_drew_together": ["H72–Cu60", "S65–Cu60"]}, "outcome": "One saddle was found on the path.", "values": [{"quantity": "barrier, from the bound molecule to the highest saddle", "eV": {"r²SCAN+rVV10": 0.33, "optB88-vdW": 0.62, "rev-vdW-DF2": 0.49, "RPBE": 0.91}, "agreement": "The slab's 3 methods with dispersion span 0.29 eV, or 88% of r²SCAN+rVV10's value."}, {"quantity": "energy of the highest saddle, from the reactants apart", "eV": {"r²SCAN+rVV10": -0.84, "optB88-vdW": -0.35, "rev-vdW-DF2": -0.39, "RPBE": 1.39}, "agreement": "The slab's 3 methods with dispersion agree on the sign, and span 0.49 eV, or 58% of r²SCAN+rVV10's value. RPBE, without dispersion, has the opposite sign to r²SCAN+rVV10."}, {"quantity": "reaction energy with all the products on the surface, from the reactants apart", "eV": {"r²SCAN+rVV10": -2.11, "optB88-vdW": -1.49, "rev-vdW-DF2": -1.5, "RPBE": 0.2}, "agreement": "The slab's 3 methods with dispersion agree on the sign, and span 0.62 eV, or 29% of r²SCAN+rVV10's value. RPBE, without dispersion, has the opposite sign to r²SCAN+rVV10."}], "states": [{"state": "the path's start", "is": "a minimum", "energy_eV": -1.17, "lengths_Å": {"S65–H72": 1.35, "H72–Cu60": 2.94, "S65–Cu60": 2.39}, "bonded_neighbours_Å": {"Cu60": "S65 2.39, 9 Cu at 2.53 to 2.57", "S65": "H72 1.35, C66 1.77, Cu60 2.39", "H72": "S65 1.35"}, "bader_charges_e": {"Cu60": 0.08, "S65": 0.08, "H72": 0.01, "sum over the atoms from the gas": 0.06}, "work_function_eV": 3.9, "dipole_e_Å": 0.51}, {"state": "the saddle", "is": "a saddle", "energy_eV": -0.84, "lengths_Å": {"S65–H72": 1.7, "H72–Cu60": 1.8, "S65–Cu60": 2.46}, "imaginary_wavenumber_per_cm": 748, "bonded_neighbours_Å": {"Cu60": "H72 1.80, S65 2.46, 9 Cu at 2.50 to 2.61", "S65": "H72 1.70, C66 1.75, Cu60 2.46", "H72": "S65 1.70, Cu60 1.80"}, "bader_charges_e": {"Cu60": 0.12, "S65": -0.12, "H72": -0.03, "sum over the atoms from the gas": -0.34}, "work_function_eV": 4.11, "dipole_e_Å": 0.41}, {"state": "the path's end", "is": "a minimum", "energy_eV": -2.11, "lengths_Å": {"S65–H72": 3.2, "H72–Cu60": 1.79, "S65–Cu60": 2.34}, "bonded_neighbours_Å": {"Cu60": "H72 1.79, S65 2.34, 9 Cu at 2.50 to 2.62", "S65": "C66 1.78, Cu55 2.28, Cu60 2.34, Cu59 2.67", "H72": "Cu57 1.69, Cu61 1.69, Cu60 1.79"}, "bader_charges_e": {"Cu60": 0.2, "S65": -0.3, "H72": -0.3, "sum over the atoms from the gas": -0.71}, "work_function_eV": 4.13, "dipole_e_Å": 0.4, "other_bonds_since_the_reactants": "Cu55–S65, Cu57–H72, Cu59–S65, Cu59–C66 and Cu61–H72 formed"}], "vibrations_at_its_top": {"method": "r²SCAN+rVV10, harmonic, with imaginary wavenumbers written as negative", "moving_atoms": "C6H6S", "zero_point_energy_less_the_reactants_eV": -0.16, "wavenumbers_per_cm": [3170, 3168, 3159, 3138, 3131, 1547, 1531, 1465, 1429, 1348, 1299, 1174, 1164, 1082, 1064, 1020, 989, 957, 931, 859, 844, 821, 746, 701, 673, 610, 576, 451, 414, 392, 289, 212, 151, 127, 77, 57, 54, 48, -756]}, "positions_Å": {"the saddle": "Cu60 6.23 3.65 12.20; S65 6.14 3.82 14.65; C66 7.64 2.94 14.62; C67 8.88 3.61 14.60; C68 10.08 2.88 14.62; C69 10.06 1.47 14.62; C70 8.82 0.81 14.64; C71 7.62 1.52 14.61; H72 6.53 4.93 13.43; H73 8.90 4.69 14.71; H74 11.02 3.40 14.68; H75 10.98 0.92 14.73; H76 8.80 -0.28 14.71; H77 6.67 1.00 14.69", "the path's end": "Cu55 5.00 1.43 12.22; Cu57 5.03 5.83 12.16; Cu59 7.56 1.46 12.15; Cu60 6.30 3.68 12.31; Cu61 7.55 5.84 12.17; S65 5.95 2.24 14.13; C66 7.47 1.37 14.48; C67 8.66 2.10 14.69; C68 9.85 1.43 14.99; C69 9.87 0.04 15.10; C70 8.69 -0.69 14.93; C71 7.50 -0.03 14.63; H72 6.28 5.26 13.14; H73 8.64 3.18 14.64; H74 10.76 2.00 15.15; H75 10.80 -0.48 15.32; H76 8.69 -1.76 15.04; H77 6.57 -0.59 14.54"}}, {"sort": "scission of its C–S bond", "equation": "PhSH → SH* + C₆H₅*", "reacting_bonds": {"where_the_path's_search_began": "with the molecule's C brought to a Cu atom bonded to nine Cu, and its S to a Cu atom bonded to nine Cu", "bonds_to_break": ["C66–S65"], "pairs_that_the_search_drew_together": ["C66–Cu60", "S65–Cu59"]}, "outcome": "One saddle was found on the path.", "values": [{"quantity": "barrier, from the bound molecule to the highest saddle", "eV": {"r²SCAN+rVV10": 0.99, "optB88-vdW": 1.22, "rev-vdW-DF2": 1.1, "RPBE": 1.4}, "agreement": "The slab's 3 methods with dispersion span 0.23 eV, or 23% of r²SCAN+rVV10's value."}, {"quantity": "energy of the highest saddle, from the reactants apart", "eV": {"r²SCAN+rVV10": -0.18, "optB88-vdW": 0.25, "rev-vdW-DF2": 0.22, "RPBE": 1.88}, "agreement": "The slab's 3 methods with dispersion disagree on the sign, and span 0.43 eV, or 239% of r²SCAN+rVV10's value. RPBE, without dispersion, has the opposite sign to r²SCAN+rVV10."}, {"quantity": "reaction energy with all the products on the surface, from the reactants apart", "eV": {"r²SCAN+rVV10": -1.44, "optB88-vdW": -0.86, "rev-vdW-DF2": -0.85, "RPBE": 0.64}, "agreement": "The slab's 3 methods with dispersion agree on the sign, and span 0.59 eV, or 41% of r²SCAN+rVV10's value. RPBE, without dispersion, has the opposite sign to r²SCAN+rVV10."}], "states": [{"state": "the saddle", "is": "a saddle", "energy_eV": -0.18, "lengths_Å": {"C66–S65": 2.17, "C66–Cu60": 2.08, "S65–Cu59": 2.36}, "imaginary_wavenumber_per_cm": 318, "bonded_neighbours_Å": {"Cu59": "S65 2.36, 9 Cu at 2.50 to 2.58", "Cu60": "C66 2.08, S65 2.34, 9 Cu at 2.51 to 2.61", "S65": "H72 1.36, C66 2.17, Cu60 2.34, Cu59 2.36", "C66": "C67 1.42, C71 1.42, Cu60 2.08, S65 2.17"}, "bader_charges_e": {"Cu59": 0.08, "Cu60": 0.16, "S65": -0.15, "C66": -0.22, "sum over the atoms from the gas": -0.33}, "work_function_eV": 3.81, "dipole_e_Å": 0.55, "other_bonds_since_the_reactants": "Cu61–C71 formed"}, {"state": "the path's end", "is": "a minimum", "energy_eV": -1.44, "lengths_Å": {"C66–S65": 3.74, "C66–Cu60": 1.98, "S65–Cu59": 2.29}, "bonded_neighbours_Å": {"Cu59": "S65 2.29, 9 Cu at 2.48 to 2.64", "Cu60": "C66 1.98, 9 Cu at 2.54 to 2.57", "S65": "H72 1.37, Cu55 2.29, Cu59 2.29, Cu54 2.63", "C66": "C67 1.43, C71 1.43, Cu60 1.98, Cu57 2.37, Cu61 2.38"}, "bader_charges_e": {"Cu59": 0.12, "Cu60": 0.16, "S65": -0.37, "C66": -0.29, "sum over the atoms from the gas": -0.8}, "work_function_eV": 4.16, "dipole_e_Å": 0.39, "other_bonds_since_the_reactants": "Cu54–S65, Cu55–S65, Cu57–C66, Cu57–C67, Cu61–C66 and Cu61–C71 formed"}]}], "other_sorts_that_were_searched": [{"sort": "scission of one of its C–H bonds", "equation": "PhSH → C₆H₅S* + H*, by C–H scission", "outcome": "The potential ranked it behind those above, so DFT didn't follow it."}], "rates": {"about": "Rates are by transition-state theory, from each named method's energies on r²SCAN+rVV10's structures, with a value for each temperature. The spread is the range of the methods' logarithms. rev-vdW-DF2 and optB88-vdW are close kin, so their agreement shows little. Gases are ideal, with their translation, rigid rotation, symmetry number and spin. Calculated vibrations are r²SCAN+rVV10's harmonic ones, of the whole molecule and of the surface's light atoms that it engages. A small imaginary one counts as real, and any under 50 cm⁻¹ is raised to that. Estimated vibrations come from a rule of ours, which turns a gas's rigid motions into soft vibrations and is fitted to calculated ones, so their prefactors are only typical ones. On 919 calculated states, most of them outside that fit, it misses the free energy's thermal part by 12% on average (about 13-fold in a rate at 280 °C), and by far more with bulky ligands, so it's shifted to match a like calculated state where there is one. Every site is taken to cover 0.2 nm², to match the calculated one, to ignore its neighbours and to trap each molecule that strikes it while it's empty. Desorption follows from that by detailed balance. “At once” marks a constant over kT/h, about 10¹³ s⁻¹, where this theory fails and no spread is given. A reaction's rate is how fast an unreacted site is converted for good, if that were its only reaction. A product can fall back until its by-product leaves, or until a further step uses it up, which is assumed to take a second. Only the time that a site spends unreacted is counted, so a rate can exceed that step's. An H atom that splits off an arriving molecule on a metal is assumed not to return. The rate includes the wait for a molecule, so it can't exceed the collisions, and methods that all reach that limit may still differ on the barrier. Tunnelling, other conformers and a weakly bound molecule's free gliding are left out, so the spread isn't the whole error. These are single steps on an ideal face, and not rates of growth.", "celsius": [150, 250, 350, 450], "gas_pressure_Pa": 10, "log10_collisions_with_a_site_per_second": [4.4, 4.3, 4.3, 4.3], "the_whole_molecule": {"vibrations": "calculated", "entropy_of_adsorption_J_per_mol_K_at_250_C_and_1_bar": -173, "desorption": {"log10_prefactor_per_second_at_250_C": 17.1, "arrhenius_activation_energy_eV_at_250_C": {"r²SCAN+rVV10": 1.07, "rev-vdW-DF2": 0.77, "optB88-vdW": 0.87}, "log10_rate_constant_per_second": {"r²SCAN+rVV10": [4.4, 6.8, 8.5, 9.6], "rev-vdW-DF2": [7.9, 9.7, 10.9, 11.7], "optB88-vdW": [6.7, 8.7, 10.1, 11.0], "spread": [3.5, 2.9, 2.4, 2.1]}}, "log10_share_of_sites_taken_if_it_did_not_react": {"r²SCAN+rVV10": [-0.3, -2.5, -4.2, -5.3], "rev-vdW-DF2": [-3.5, -5.3, -6.6, -7.4], "optB88-vdW": [-2.3, -4.4, -5.8, -6.7], "spread": [3.2, 2.8, 2.4, 2.1]}}, "reactions": [{"equation": "PhSH → SPh* + H*, by S–H scission", "note": "By r²SCAN+rVV10 at 350 °C its H could return within a second, so its rate holds only if that H is carried off.", "vibrations": "calculated", "over_its_transition_state_from_the_bound_molecule": {"log10_prefactor_per_second_at_250_C": 12.9, "arrhenius_activation_energy_eV_at_250_C": {"r²SCAN+rVV10": 0.18, "rev-vdW-DF2": 0.34, "optB88-vdW": 0.48}, "log10_rate_constant_per_second": {"r²SCAN+rVV10": [10.7, 11.1, 11.4, 11.6], "rev-vdW-DF2": [8.8, 9.6, 10.1, 10.5], "optB88-vdW": [7.2, 8.3, 9.0, 9.6], "spread": [3.5, 2.8, 2.4, 2.0]}}, "log10_reverse_rate_constant_per_second": {"r²SCAN+rVV10": [-0.7, 2.1, 3.9, 5.3], "rev-vdW-DF2": [1.2, 3.6, 5.2, 6.4], "optB88-vdW": [0.9, 3.4, 5.1, 6.3], "spread": [1.9, 1.5, 1.3, 1.1]}, "log10_chance_that_a_colliding_molecule_reacts_before_it_leaves": {"r²SCAN+rVV10": [0.0, 0.0, 0.0, 0.0], "rev-vdW-DF2": [0.0, -0.4, -0.8, -1.2], "optB88-vdW": [-0.1, -0.6, -1.1, -1.4], "spread": [0.1, 0.6, 1.1, 1.4]}, "log10_rate_per_site_per_second_if_it_were_the_only_reaction": {"r²SCAN+rVV10": [4.4, 4.3, 4.3, 4.3], "rev-vdW-DF2": [4.3, 4.0, 3.5, 3.1], "optB88-vdW": [4.3, 3.8, 3.2, 2.8], "spread": [0.1, 0.5, 1.1, 1.5]}}, {"equation": "PhSH → SH* + C₆H₅*", "note": "By r²SCAN+rVV10 at 250 °C its product mostly falls back, so its rate rests on the assumed further step, and would be higher if that is quicker, as when its parts move apart on the metal or one of them desorbs.", "vibrations": "calculated and estimated", "over_its_transition_state_from_the_bound_molecule": {"log10_prefactor_per_second_at_250_C": 12.9, "log10_rate_constant_per_second": {"r²SCAN+rVV10": [2.1, 4.2, 5.6, 6.6], "rev-vdW-DF2": [0.9, 3.2, 4.8, 5.9], "optB88-vdW": [-0.6, 2.0, 3.7, 5.0], "spread": [2.7, 2.2, 1.9, 1.6]}}, "log10_rate_per_site_per_second_if_it_were_the_only_reaction": {"r²SCAN+rVV10": [1.8, -0.3, -2.5, -4.0], "rev-vdW-DF2": [-4.1, -6.0, -7.2, -8.1], "optB88-vdW": [-4.1, -5.9, -7.2, -8.1], "spread": [5.9, 5.7, 4.7, 4.1]}}]}, "run_times": ["placing of the adsorbate's starts, by geometry alone: 4 s on 4 vCPUs (Intel Xeon).", "relaxations with a learned potential, and not DFT, 2 runs (77 atoms): 1 to 32 s each on one shared H100.", "anneals by molecular dynamics, and relaxations with a learned potential, and not DFT, 3 runs (77 atoms): 44 to 56 s each on one shared H100.", "search for poses with the learned potential PET-MAD-S 1.6.0 and D3 (77 atoms): 735 s on 16 vCPUs (Intel Xeon).", "r²SCAN+rVV10 relaxation, with the learned potential PET-MAD choosing the steps, 9 runs (64 to 77 atoms): 88 to 492 s each on 16 vCPUs (AMD EPYC, Intel Xeon).", "r²SCAN+rVV10 single point, with a search for lower electronic states, 10 runs (64 to 77 atoms): 512 to 1,212 s each on 16 vCPUs (AMD EPYC).", "r²SCAN+rVV10 relaxation of a molecule in the DFT code, with the learned potential PET-MAD choosing the steps (13 atoms): 38 s on 8 vCPUs (AMD EPYC).", "r²SCAN+rVV10 single point of a molecule in the DFT code, with a search for lower electronic states (13 atoms): 49 s on 8 vCPUs (AMD EPYC).", "search for the step's paths with the learned potential PET-MAD and D3(BJ), 3 runs (77 atoms): 873 to 1,539 s each on 16 vCPUs (AMD EPYC, Intel Xeon).", "r²SCAN+rVV10 search for saddles and their ends in the DFT code, with the learned potential PET-MAD choosing the steps, 2 runs (77 atoms): 4,265 to 5,448 s each on 16 vCPUs (AMD EPYC).", "rev-vdW-DF2 single point of a molecule in the DFT code, with a search for lower electronic states (13 atoms): 18 s on 8 vCPUs (AMD EPYC).", "optB88-vdW single point of a molecule in the DFT code, with a search for lower electronic states (13 atoms): 19 s on 8 vCPUs (AMD EPYC).", "RPBE single point of a molecule in the DFT code, with a search for lower electronic states (13 atoms): 10 s on 8 vCPUs (AMD EPYC).", "rev-vdW-DF2 single point, with a search for lower electronic states, 2 runs (64 to 77 atoms): 217 to 430 s each on 16 vCPUs (AMD EPYC).", "optB88-vdW single point, with a search for lower electronic states, 2 runs (64 to 77 atoms): 224 to 514 s each on 16 vCPUs (AMD EPYC).", "RPBE single point, with a search for lower electronic states, 2 runs (64 to 77 atoms): 202 to 656 s each on 16 vCPUs (AMD EPYC).", "rev-vdW-DF2 single points on 3 structures in the DFT code, with a search for lower electronic states, 2 runs (77 atoms): 1,343 to 1,789 s each on 16 vCPUs (AMD EPYC, Intel Xeon).", "optB88-vdW single points on 3 structures in the DFT code, with a search for lower electronic states, 2 runs (77 atoms): 1,207 to 1,450 s each on 16 vCPUs (AMD EPYC).", "RPBE single points on 3 structures in the DFT code, with a search for lower electronic states, 2 runs (77 atoms): 1,401 to 1,480 s each on 16 vCPUs (AMD EPYC).", "r²SCAN+rVV10 force constants by finite differences in the DFT code, 3 runs (77 atoms): 4,212 to 5,521 s each on 16 vCPUs (AMD EPYC, Intel Xeon).", "r²SCAN+rVV10 force constants by finite differences in the DFT code (13 atoms): 321 s on 8 vCPUs (AMD EPYC)."]}